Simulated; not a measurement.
{"formula": "VCr2Ru", "space_group": "F-43m", "property": "Bader charges", "method": {"name": "r²SCAN, with Bader's analysis of the density", "program": "our DFT code", "known_error": "In our tests on over 100 crystals, our DFT code's and VASP's mean charges of an element differed by 0.01 e in the median, and by about 0.3 e at most, in perchlorates, where our DFT code's match a calculation with all the electrons."}, "notes": ["Sites are numbered by element in the order of the structure's list, and are given only where an element's atoms differ by 0.05 e or more.", "A Bader charge is not an oxidation state: in a salt it's usually smaller, and in an alloy it also counts how the atoms share the space.", "Our own script averages the atoms' charges, and gives any maximum of the density on a bond between two like atoms of a non-metal or metalloid to those atoms.", "Electrons between the atoms, as in an electride, count as an atom's unless the density has a maximum there.", "The remaining notes are on the crystal's structure and ground state.", "r²SCAN puts the magnetic metals Cr, Fe and Co too low in energy beside many of their compounds, so one that has been made can seem unstable, most of all where that element is among its competing phases.", "r²SCAN can give a metal moments that are too large, or that the real one lacks, and can choose the wrong order."], "values": {"mean_charges_e": {"V": 0.87, "Cr": 0.31, "Ru": -1.5}, "charges_of_unlike_sites_e": {"Cr1": 0.46, "Cr2": 0.17}, "mean_basin_volumes_Å3": {"V": 10.2, "Cr": 11.8, "Ru": 19.3}}, "structure": {"cell": {"a": 5.964}, "sites": [["V", "4a", 0, 0, 0], ["Cr", "4b", 0.5, 0.5, 0.5], ["Cr", "4c", 0.25, 0.25, 0.25], ["Ru", "4d", 0.75, 0.75, 0.75]], "relaxed_in": "r²SCAN", "starting_structure": "a calculated one from the Open Quantum Materials Database"}, "ground_state": {"method": "r²SCAN", "program": "our DFT code", "energy_above_hull_meV_per_atom": 97, "magnetic_order": "ferrimagnetic"}, "run_times": {"this_property": ["Our DFT code, r²SCAN single point with Bader charges (4 atoms, 16×16×16 k-mesh, spin-polarised): 53 s on 4 vCPUs (AMD EPYC)."]}}